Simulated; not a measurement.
{"material": "amorphous Ga₈Te₈₀S₁₂", "nominal_atomic_percent": {"Ga": 8.0, "S": 12.0, "Te": 80.0}, "how_its_cells_were_made": "A learned potential (a NEP) cooled 6 melts of about 100 atoms (starting temperature 1200 K) at 0.7 K/ps, under 0.3 GPa, and another, PET-MAD, annealed them. VASP, in r²SCAN+rVV10 without spin, then relaxed each glass's atoms and volume at 0 K. The melts were cooled under a load, which was chosen to bring six trial glasses near their measured densities. So fast a quench leaves more disorder than a real glass has, and the composition may really crystallise or unmix.", "caution": "Some of these results are doubtful; see the notes after them.", "cells": 6, "density": {"method": "The volume that VASP's r²SCAN+rVV10 gave after the learned potential's quench.", "known_error": "It was about 4% under the measured density in 32 chalcogenide glasses and films.", "g_per_cm3": 5.41}, "thermal_conductivity": {"method": "Calculated by the harmonic theory of Allen and Feldman, in r²SCAN+rVV10 without spin, by our plane-wave PAW DFT code. That relaxed each cell's atoms again at its volume, to 0.003 eV/Å, and found its force constants by perturbation theory, at 420 eV and Γ. They were interpolated to 4×4×4 wavevectors. The long-ranged forces of the Born charges are left out in every cell, where the filled and empty levels at that k-point, which may be a defect's, lie within 0.5 eV, and the levels there are smeared by 0.05 eV. A mode's diffusivity sums its couplings to the others by the heat flux, and we gave that sum's delta function a Gaussian's standard deviation of 0.28 to 0.29 meV, which is four spacings of the lower half of the modes. The modes have Bose–Einstein statistics, and the structure is frozen at every temperature. Anharmonicity, the long free paths of sound waves, any electrons' heat and a film's interfaces are left out.", "known_error": "It usually reads low, and it failed its check on changes. For about 35 chalcogenide glasses and films at room temperature, it gave a median of about 0.75 of the measured value, and 0.6 to 1.15 for eight in ten. Most bulk selenides read about 0.7, as did Ge₂Sb₂Te₅, the best-measured film, while one laboratory's films and two Te-rich glasses mostly read high. It followed the changes among bulk Ge–Ga–Se glasses, but among like tellurides it did worse than assuming none. Other temperatures are unchecked, and many such glasses soften or crystallise below 600 K.", "numerical_tests": "In tests on about ten chalcogenide cells, another k-point moved the value at 300 K by up to 4%, and the recommended 500 eV by about 1% at most. Leaving out the Born charges' forces lowered it by 2 to 6%. VASP's force constants, with our own sum, gave 7% more in one cell. Twice the atoms moved GeSe₂'s by −1 ± 3%.", "cautions": ["Some of these results are doubtful; see the notes after them."], "at_300_k_w_per_m_k": 0.138, "its_standard_error_over_the_cells": 0.002, "by_cell_at_300_k_w_per_m_k": {"1": 0.142, "2": 0.135, "3": 0.131, "4": 0.146, "5": 0.134, "6": 0.141}, "thermal_diffusivity_at_300_k_mm2_per_s": 0.118, "by_temperature_w_per_m_k": {"100 K": 0.13, "150 K": 0.135, "200 K": 0.137, "250 K": 0.138, "300 K": 0.138, "400 K": 0.139, "500 K": 0.139, "600 K": 0.139}, "notes_on_the_results": {"cautions": ["In cells 4 and 5, some interpolated modes away from Γ are imaginary, and are left out.", "In cell 4, halving or doubling the Gaussian changes the value at 300 K by 16%.", "In cell 4, halving or doubling the Gaussian changes the value at 100 K by 18%."]}}, "minimum_thermal_conductivity": {"method": "Cahill and Pohl's formula, for comparison, with the speeds of sound from Voigt's averages of VASP's r²SCAN+rVV10 elastic constants. For those a learned potential proposed how the ions follow a strain.", "known_error": "It reads high. For about 35 chalcogenides, the value at 300 K was a median 1.3 times the measured one, and 1.1 to 2.1 for eight in ten. Such cells' Young's moduli average about 14% under the measured ones, so the speeds are probably a little low.", "longitudinal_and_transverse_speeds_km_per_s": [2.26, 1.2], "at_300_k_w_per_m_k": 0.24, "at_high_temperature_w_per_m_k": 0.25}, "thermodynamics": {"method": "Our harmonic sums over the same r²SCAN+rVV10 modes of our DFT code, at constant volume.", "known_error": "They weren't checked against measurements. They leave out anharmonicity, expansion, the glass transition and the configurational entropy.", "heat_capacity_j_per_g_k": {"100 K": 0.177, "150 K": 0.198, "200 K": 0.208, "250 K": 0.213, "300 K": 0.216, "400 K": 0.219, "500 K": 0.221, "600 K": 0.222}, "vibrational_entropy_at_300_k_j_per_k_and_mole_of_atoms": 48.0, "zero_point_energy_mev_per_atom": 20.6}, "vibrations": {"method": "Our sums over the same harmonic r²SCAN+rVV10 modes and Allen–Feldman diffusivities of our DFT code, with the cells pooled. A participation ratio is 1 where all atoms share a mode's energy equally.", "known_error": "They weren't checked against measurements. In four cells of various glasses, VASP's wavenumbers agreed within about 5 cm⁻¹ (root mean square). So small a cell describes the lowest band poorly, and overstates a localised mode's participation ratio.", "columns": ["per cent of the modes", "their mean diffusivity in mm²/s", "per cent of the conductivity at 300 K", "their mean participation ratio at Γ"], "by_wavenumber_per_cm": {"0 to 50": [24.3, 0.264, 56.0, 0.43], "50 to 100": [32.3, 0.119, 33.5, 0.37], "100 to 150": [19.8, 0.045, 7.5, 0.2], "150 to 200": [13.6, 0.024, 2.8, 0.14], "200 to 250": [1.1, 0.002, 0.0, 0.04], "250 to 300": [1.9, 0.004, 0.1, 0.04], "300 to 350": [4.1, 0.005, 0.1, 0.07], "350 to 400": [2.8, 0.004, 0.1, 0.06], "400 to 450": [0.1, 0.0, 0.0, 0.03]}}, "notes_on_the_results": {"caution": ["Some or all of this glass's cells have partly unmixed, into domains about as wide as a cell. So the values can depend on the cell's size, and needn't be a uniform glass's. "]}, "run_times": ["r²SCAN+rVV10 relaxation, perturbation theory and Allen–Feldman sums in our DFT code, 6 runs (100 atoms): 3,767 to 4,661 s each on 16 vCPUs (AMD EPYC)."]}